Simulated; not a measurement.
{"formula": "BaInGe2", "space_group": "Pnma", "property": "relaxed structure and formation energy", "method": {"name": "r²SCAN", "program": "dft", "known_error": "On alloys and other crystals with few anions or none in our tests, it missed measured formation enthalpies by 0.05 eV per atom and volumes by 1.5% on average. Its competing phases and elements may have used any of our builds. Put on one zero, their energies agreed within 0.13 meV per atom in nine of ten, but about one magnetic run in fifty ended in another state."}, "notes": ["The hull is built from a list of measured and predicted phases of these elements, in the same method. Most of those were relaxed by a learned potential and then loosely by DFT, which in a few left the potential's cell as it was.", "The states at the Fermi level are averaged over about 0.1 eV.", "A label such as Ge1 counts that element's sites, in the structure's order.", "The formation energy is relative to bcc Ba, tetragonal In and diamond Ge.", "Our list of phases has no other structure of this formula, so none was compared."], "structure": {"cell": {"a": 9.32, "b": 4.057, "c": 11.93}, "sites": [["Ba", "4c", 0.1589, 0.25, 0.1172], ["In", "4c", 0.4582, 0.25, 0.901], ["Ge", "4c", 0.1177, 0.25, 0.7943], ["Ge", "4c", 0.2785, 0.25, 0.3924]], "relaxed_in": "r²SCAN", "before_relaxation": {"source": "a calculated one from the Alexandria database", "space_group": "Pnma", "cell": {"a": 9.097, "b": 4.18, "c": 12.123}, "sites": [["Ba", "4c", 0.1581, 0.25, 0.124], ["In", "4c", 0.476, 0.25, 0.8956], ["Ge", "4c", 0.1298, 0.25, 0.8087], ["Ge", "4c", 0.2596, 0.25, 0.4053]]}}, "values": {"formation_energy_eV_per_atom": -0.405, "energy_above_hull_meV_per_atom": 110, "cohesive_energy_eV_per_atom": 3.45, "band_gap_eV": 0.0, "states_at_fermi_level_per_eV_per_atom": 0.42, "unenhanced_sommerfeld_coefficient_mJ_per_K2_per_mol_of_atoms": 0.99, "density_g_per_cm3": 5.85, "volume_Å3_per_atom": 28.19, "magnetic_order": "none", "dimensions_of_bonding": 3, "is_polar": false, "nearest_neighbours_Å": {"Ge–Ge": 2.53, "In–Ge": 2.76, "Ba–Ge": 3.41}, "neighbours": {"Ba": "9 Ge at 3.41 to 3.87 Å, 5 In (1 at 3.80, 2 at 4.10 and 2 at 4.11 Å) and 2 Ba at 4.06 Å", "In": "3 Ge (1 at 2.76 and 2 at 3.00 Å), 2 In at 3.21 Å and 5 Ba (1 at 3.80, 2 at 4.10 and 2 at 4.11 Å) [2 more Ge at 3.42 to 3.87 Å]", "Ge1": "2 Ge at 2.53 Å, 1 In at 2.76 Å and 5 Ba (2 at 3.45, 2 at 3.59 and 1 at 3.87 Å) [1 more In at 3.42 Å]", "Ge2": "2 Ge at 2.53 Å (106° apart), 2 In at 3.00 Å and 4 Ba (2 at 3.41, 1 at 3.47 and 1 at 3.55 Å)"}, "lowest_mixture_of_other_formulas": [{"formula": "BaGe2", "space_group": "Pnma", "share_of_atoms": 0.562, "formation_energy_eV_per_atom": -0.631, "structure_is_from": "the Materials Project"}, {"formula": "BaIn4", "space_group": "I4/mmm", "share_of_atoms": 0.312, "formation_energy_eV_per_atom": -0.513, "structure_is_from": "the Materials Project"}, {"formula": "Ge", "share_of_atoms": 0.125}], "energy_above_that_mixture_meV_per_atom": 110}, "notes_on_the_results": {"notes": ["DFT reaches this structure both by itself and after a learned potential has taken the relaxation's first steps. No distortion of lower symmetry was looked for, except any that an order of spins or orbitals brings, so the crystal may be unstable against one.", "No moments survive from a start with parallel spins."]}, "run_times": {"relaxation_and_ground_state": ["The learned potential PET-MAD, first guess at the structure, which DFT may not use (16 atoms): 22 s on 4 vCPUs (AMD EPYC).", "r²SCAN single point, 3 runs (16 atoms): from 29 s (20 k-points, spin-polarised) to 50 s (24 k-points, spin-polarised) on 4 vCPUs (Intel Xeon), summing to 1.8 min.", "r²SCAN single point, 2 runs (16 atoms): 16 s (72 k-points, spin-polarised, light settings) and 31 s (192 k-points) on 16 vCPUs (Intel Xeon).", "r²SCAN relaxation, 2 runs (16 atoms, 8 steps): 18 s (40 k-points) and 33 s (84 k-points) on 16 vCPUs (Intel Xeon).", "r²SCAN single point with band energies (16 atoms, 120 k-points, bands at 117 k-points): 20 s on 16 vCPUs (AMD EPYC).", "Together these used 40 vCPU-minutes."]}}